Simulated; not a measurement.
{"formula": "La6CrGe2S14", "space_group": "P1", "property": "band gap and magnetic moments under pressure", "method": {"name": "r²SCAN, from cells of slightly less and more volume with the shape and atoms relaxed, at 0 K", "program": "dft", "known_error": "In our tests of r²SCAN on nine mostly stiff crystals without moments, the gap's dE/d ln V was on average 1.0 eV from the measured one and its dE/dP 7 meV per GPa, though a soft crystal's error per GPa can be many times that, and those tests say nothing of a magnet's slopes."}, "notes": ["The remaining notes are on the crystal's structure and ground state.", "r²SCAN can choose the wrong magnetic order, or give one to a crystal that really has none."], "caution": "Some of these results are doubtful; see the notes after them.", "structure": {"cell": {"a": 5.85, "b": 10.272, "c": 10.402, "alpha": 119.22, "beta": 90.44, "gamma": 90.03}, "sites": [["La", "1a", 0, 0, 0], ["La", "1a", 0.0014, 0.4138, 0.512], ["La", "1a", 0.0048, 0.8901, 0.409], ["La", "1a", 0.4951, 0.123, 0.7645], ["La", "1a", 0.4971, 0.6466, 0.8694], ["La", "1a", 0.5004, 0.5331, 0.2759], ["Cr", "1a", 0.7343, 0.7674, 0.6369], ["Ge", "1a", 0.0792, 0.4373, 0.9708], ["Ge", "1a", 0.587, 0.0988, 0.3058], ["S", "1a", 0.2143, 0.1021, 0.3088], ["S", "1a", 0.2259, 0.3582, 0.7474], ["S", "1a", 0.2292, 0.2863, 0.0451], ["S", "1a", 0.2288, 0.6631, 0.1139], ["S", "1a", 0.4853, 0.937, 0.8973], ["S", "1a", 0.5051, 0.8471, 0.4843], ["S", "1a", 0.5072, 0.5332, 0.5561], ["S", "1a", 0.707, 0.4335, 0.968], ["S", "1a", 0.7331, 0.8731, 0.1637], ["S", "1a", 0.7343, 0.2473, 0.2279], ["S", "1a", 0.7352, 0.1791, 0.5296], ["S", "1a", 0.963, 0.0017, 0.7235], ["S", "1a", 0.9635, 0.6853, 0.7889], ["S", "1a", 0.9833, 0.6, 0.3789]], "relaxed_in": "r²SCAN", "starting_structure": "a calculated one from the Materials Project"}, "values": {"gap_slope_with_pressure_meV_per_GPa": -13.6, "gap_slope_with_log_volume_eV": 0.86, "least_direct_gap_slope_with_log_volume_eV": 0.88, "log_moment_slope_with_log_volume": 0.08, "hydrostatic_bulk_modulus_GPa": 63.3}, "ground_state": {"method": "r²SCAN", "program": "dft", "energy_above_hull_meV_per_atom": 0, "band_gap_eV": 0.75, "magnetic_order": "antiferromagnetic"}, "notes_on_the_results": {"notes": ["With 2% less and more volume (steps of 0.02 in ln V), and the shape and atoms relaxed, in the same magnetic order, the pressure changes by +1.32 and −1.21 GPa, which is a bulk modulus of 63.3 GPa. Each 1% of volume changes a by 0.35%, b by 0.33% and c by 0.32%, and the angles too.", "The r²SCAN gap changes by −17 meV when squeezed and by +17 meV when stretched, so dE/d ln V is 0.86 eV and dE/dP is −13.6 meV per GPa.", "The least direct gap changes by −17 meV when squeezed and by +18 meV when stretched, so its dE/d ln V is 0.88 eV and its dE/dP is −13.9 meV per GPa.", "The integral of the spin density's size, which is 0.19 μB per atom, changes by −0.17% when squeezed and by +0.16% when stretched, so d ln m/d ln V is 0.08.", "A slope of under 1 eV in the volume is within the method's error, so even its sign is unsure.", "The remaining notes are on the crystal's structure and ground state.", "The crystal's relaxation began in space group P3 with 23 atoms in the primitive cell, and didn't keep that symmetry.", "Without a U, the gap in r²SCAN of a compound with moments on an open d shell can be several times too narrow."]}, "run_times": {"this_property": ["r²SCAN relaxation in a fixed cell, 11 runs (46 atoms, 48 k-points, spin-polarised): from 4.1 min (3 steps) to 6.9 min (4 steps) on 16 vCPUs (AMD EPYC), summing to 60 min.", "r²SCAN single point with band energies, 3 runs (46 atoms, 48 k-points, bands at 74 k-points, spin-polarised): 5.6 to 7.0 min each on 16 vCPUs (AMD EPYC), summing to 19 min.", "Together these used 21 vCPU-hours."]}}